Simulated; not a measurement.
{"series": "surface segregation, as the crystal changes (dopant: Si; face: (001)-2×1; cover: none)", "what_changes": "the crystal", "about": "These values are gathered from the members' own records, and the series may have further members that aren't given here. A pair of members is compared in the methods that have both. The methods disagree on it if two put it in opposite orders, each by more than any stated margin, and it's otherwise too close to tell if one is within that margin. Signs are counted likewise. A percentage is null where the mean size is within the margin. Agreement between methods doesn't show that they're right.", "quantities": [{"quantity": "the segregation energy from a deep layer to the lowest site in the outermost layer of the atoms that it replaces, with any cover left in place, in eV", "methods_and_checks": ["Plane-wave PAW DFT on slabs in the DFT code, with no zero-point terms. The structures were relaxed with r²SCAN+rVV10, and any other method is a single point on those. This sort of step missed our check against measurements. Against 6 measured segregation enthalpies on Si(001) and Ge(001), r²SCAN+rVV10 was off by 0.29 eV on average (53% of their mean size), and too low in 4. On the same structures the error was 0.30 eV (53%) in HSE06-D3(BJ), 0.26 eV (47%) in rev-vdW-DF2, 0.28 eV (51%) in RPBE. Of 9 differences over 0.3 eV between those cases, r²SCAN+rVV10 had the right sign in 8, and was off by 0.39 eV (72%) on average. The references are all one laboratory's, from growth that may not have reached equilibrium, and no compound was checked. RPBE has no dispersion term, so can put a state that dispersion binds, as it does a large adsorbed molecule, far too high. The methods' agreement is therefore also counted without it. "], "members": [{"member": "Ge, in a cell of four dimers", "r²SCAN+rVV10": 0.23, "HSE06-D3(BJ)": 0.22, "rev-vdW-DF2": 0.25, "RPBE": 0.26}, {"member": "diamond", "note": "Its own record lists a doubt.", "r²SCAN+rVV10": -3.37, "HSE06-D3(BJ)": -3.03, "rev-vdW-DF2": -3.45, "RPBE": -3.45}], "agreement": {"margin": 0.03, "all methods but RPBE": {"on_each_member's_sign": {"agree": 2, "disagree": 0}, "on_each_pair's_order": {"agree": 1, "disagree": 0}}, "all methods": {"on_each_member's_sign": {"agree": 2, "disagree": 0}, "on_each_pair's_order": {"agree": 1, "disagree": 0}}, "HSE06-D3(BJ) against r²SCAN+rVV10": {"on_each_member's_sign": {"agree": 2, "disagree": 0}, "on_each_pair's_order": {"agree": 1, "disagree": 0}, "mean_difference": 0.165, "mean_absolute_difference_as_percent_of_the_mean_size": 9.7, "mean_absolute_difference_in_changes_between_members_as_percent_of_their_mean_size": 9.7}, "rev-vdW-DF2 against r²SCAN+rVV10": {"on_each_member's_sign": {"agree": 2, "disagree": 0}, "on_each_pair's_order": {"agree": 1, "disagree": 0}, "mean_difference": -0.03, "mean_absolute_difference_as_percent_of_the_mean_size": 2.8, "mean_absolute_difference_in_changes_between_members_as_percent_of_their_mean_size": 2.8}, "RPBE against r²SCAN+rVV10": {"on_each_member's_sign": {"agree": 2, "disagree": 0}, "on_each_pair's_order": {"agree": 1, "disagree": 0}, "mean_difference": -0.025, "mean_absolute_difference_as_percent_of_the_mean_size": 3.1, "mean_absolute_difference_in_changes_between_members_as_percent_of_their_mean_size": 3.1}}}, {"quantity": "the segregation energy from a deep layer to the lowest site in the second outermost layer of the atoms that it replaces, with any cover left in place, in eV", "methods_and_checks": ["Plane-wave PAW DFT on slabs in the DFT code, with no zero-point terms. The structures were relaxed with r²SCAN+rVV10, and any other method is a single point on those. This sort of step missed our check against measurements. Against 6 measured segregation enthalpies on Si(001) and Ge(001), r²SCAN+rVV10 was off by 0.29 eV on average (53% of their mean size), and too low in 4. On the same structures the error was 0.30 eV (53%) in HSE06-D3(BJ), 0.26 eV (47%) in rev-vdW-DF2, 0.28 eV (51%) in RPBE. Of 9 differences over 0.3 eV between those cases, r²SCAN+rVV10 had the right sign in 8, and was off by 0.39 eV (72%) on average. The references are all one laboratory's, from growth that may not have reached equilibrium, and no compound was checked. RPBE has no dispersion term, so can put a state that dispersion binds, as it does a large adsorbed molecule, far too high. The methods' agreement is therefore also counted without it. "], "members": [{"member": "Ge, in a cell of four dimers", "r²SCAN+rVV10": 0.05, "HSE06-D3(BJ)": 0.06, "rev-vdW-DF2": 0.07, "RPBE": 0.06}, {"member": "diamond", "note": "Its own record lists a doubt.", "r²SCAN+rVV10": -2.49, "HSE06-D3(BJ)": -2.32, "rev-vdW-DF2": -2.43, "RPBE": -2.4, "ωB97M-V": -2.46}], "agreement": {"margin": 0.03, "all methods but RPBE": {"on_each_member's_sign": {"agree": 2, "disagree": 0}, "on_each_pair's_order": {"agree": 1, "disagree": 0}}, "all methods": {"on_each_member's_sign": {"agree": 2, "disagree": 0}, "on_each_pair's_order": {"agree": 1, "disagree": 0}}, "HSE06-D3(BJ) against r²SCAN+rVV10": {"on_each_member's_sign": {"agree": 2, "disagree": 0}, "on_each_pair's_order": {"agree": 1, "disagree": 0}, "mean_difference": 0.09, "mean_absolute_difference_as_percent_of_the_mean_size": 7.1, "mean_absolute_difference_in_changes_between_members_as_percent_of_their_mean_size": 6.3}, "rev-vdW-DF2 against r²SCAN+rVV10": {"on_each_member's_sign": {"agree": 2, "disagree": 0}, "on_each_pair's_order": {"agree": 1, "disagree": 0}, "mean_difference": 0.04, "mean_absolute_difference_as_percent_of_the_mean_size": 3.1, "mean_absolute_difference_in_changes_between_members_as_percent_of_their_mean_size": 1.6}, "RPBE against r²SCAN+rVV10": {"on_each_member's_sign": {"agree": 2, "disagree": 0}, "on_each_pair's_order": {"agree": 1, "disagree": 0}, "mean_difference": 0.05, "mean_absolute_difference_as_percent_of_the_mean_size": 3.9, "mean_absolute_difference_in_changes_between_members_as_percent_of_their_mean_size": 3.1}}}]}